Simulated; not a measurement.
{"formula": "RbKMnSe2S", "space_group": "C2/m", "property": "altermagnetism and spin splitting", "method": {"name": "r²SCAN+rVV10", "program": "dft", "known_error": "Its classing of a given order agreed with a second analysis for all 137 antiferromagnets in our tests, so it is as sure as the calculated order and structure."}, "notes": ["The remaining notes are on the crystal's structure and ground state.", "Without a U, the gap in r²SCAN+rVV10 of a compound with moments on an open d shell can be several times too narrow.", "r²SCAN+rVV10 can choose the wrong magnetic order, or give one to a crystal that really has none."], "structure": {"cell": {"a": 12.907, "b": 6.78, "c": 9.5, "beta": 121.18}, "sites": [["Rb", "4i", 0.1989, 0, 0.832], ["K", "4i", 0.4135, 0, 0.6442], ["Mn", "4i", 0.1059, 0, 0.1695], ["Se", "4i", 0.1156, 0, 0.4144], ["Se", "4i", 0.3054, 0, 0.2498], ["S", "4g", 0, 0.2432, 0]], "relaxed_in": "r²SCAN+rVV10", "starting_structure": "a calculated one from the Open Quantum Materials Database"}, "values": {"is_altermagnet": false, "largest_spin_moment_within_a_sphere_μB": 2.75}, "ground_state": {"method": "r²SCAN+rVV10", "program": "dft", "energy_above_hull_meV_per_atom": 117, "magnetic_order": "antiferromagnetic"}, "notes_on_the_results": {"notes": ["In the calculated order, spins are opposed in all of the Mn–Mn pairs at 2.95 Å. The real crystal's pattern can be another.", "It isn't an altermagnet, since a translation takes one spin's atoms to the other's, which makes the two spins' bands the same at every k-point. None of the orders that were searched is one.", "The remaining notes are on the crystal's structure and ground state.", "The crystal's relaxation began in space group P-1 with 12 atoms in the primitive cell, and ended within 0.03 Å of the higher symmetry of space group C2/m."]}}